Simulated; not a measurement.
{"formula": "MgPtIn5", "space_group": "P4/mmm", "property": "relaxed structure and formation energy", "method": {"name": "r²SCAN", "program": "dft", "known_error": "On alloys and other crystals with few anions or none in our tests, it missed measured formation enthalpies by 0.05 eV per atom and volumes by 1.5% on average. Its competing phases and elements may have used any of our builds. Put on one zero, their energies agreed within 0.13 meV per atom in nine of ten, but about one magnetic run in fifty ended in another state."}, "notes": ["A learned potential took the relaxation's first steps, and DFT finished it. No distortion of lower symmetry was looked for, except any that an order of spins or orbitals brings, so the crystal may be unstable against one.", "The values with spin–orbit coupling rest on a further run, with no atom moved. All the others leave it out.", "The hull is built from a list of measured and predicted phases of these elements, in the same method. Most of those were relaxed by a learned potential and then loosely by DFT, which in a few left the potential's cell as it was.", "In our tests the cohesive energies of 22 transition metals missed by 0.4 eV per atom on average, and a compound carries its elements' errors in proportion.", "The states at the Fermi level are averaged over about 0.1 eV.", "A label such as In1 counts that element's sites, in the structure's order.", "The formation energy is relative to hcp Mg, fcc Pt and tetragonal In.", "Our list of phases has no other structure of this formula, so none was compared."], "values": {"formation_energy_eV_per_atom": -0.238, "energy_above_hull_meV_per_atom": 82, "cohesive_energy_eV_per_atom": 3.01, "band_gap_eV": 0.0, "states_at_fermi_level_per_eV_per_atom": 0.41, "unenhanced_sommerfeld_coefficient_mJ_per_K2_per_mol_of_atoms": 0.96, "density_g_per_cm3": 8.11, "volume_Å3_per_atom": 23.22, "magnetic_order": "none", "formation_energy_with_spin_orbit_eV_per_atom": -0.231, "band_gap_with_spin_orbit_eV": 0.0, "states_at_fermi_level_with_spin_orbit_per_eV_per_atom": 0.41, "dimensions_of_bonding": 3, "is_polar": false, "nearest_neighbours_Å": {"Pt–In": 2.8, "In–In": 3.16, "Mg–In": 3.21}, "neighbours": {"Mg": "12 In (8 at 3.21 and 4 at 3.27 Å) [cuboctahedron]", "Pt": "8 In at 2.80 Å [cube]", "In1": "8 In at 3.21 Å and 4 Mg at 3.27 Å [cuboctahedron]", "In2": "2 Pt at 2.80 Å (111° apart), 7 In (1 at 3.16, 2 at 3.21 and 4 at 3.27 Å) and 2 Mg at 3.21 Å"}, "shortest_distances_of_other_pairs_Å": {"Mg–Pt": 3.8}, "lowest_mixture_of_other_formulas": [{"formula": "In", "share_of_atoms": 0.367}, {"formula": "Mg7Pt4In5", "space_group": "P-6m2", "share_of_atoms": 0.327, "formation_energy_eV_per_atom": -0.631, "structure_is_from": "our own calculations"}, {"formula": "PtIn4", "space_group": "R-3m", "share_of_atoms": 0.306, "formation_energy_eV_per_atom": -0.373, "structure_is_from": "our own calculations"}], "energy_above_that_mixture_meV_per_atom": 82}, "structure": {"cell": {"a": 4.622, "c": 7.609}, "sites": [["Mg", "1a", 0, 0, 0], ["Pt", "1b", 0, 0, 0.5], ["In", "1c", 0.5, 0.5, 0], ["In", "4i", 0, 0.5, 0.2926]], "relaxed_in": "r²SCAN", "before_relaxation": {"source": "a calculated one from the Alexandria database", "space_group": "P4/mmm", "cell": {"a": 4.683, "c": 7.703}, "sites": [["Mg", "1a", 0, 0, 0], ["Pt", "1b", 0, 0, 0.5], ["In", "1c", 0.5, 0.5, 0], ["In", "4i", 0, 0.5, 0.2927]]}}, "notes_on_the_results": {"notes": ["No moments survive from a start with parallel spins."]}, "run_times": {"relaxation_and_ground_state": ["The learned potential PET-MAD, first guess at the structure, which DFT may not use (7 atoms): 18 s on 4 vCPUs (AMD EPYC).", "r²SCAN single point, 4 runs (7 atoms): from 4 s (192 k-points, light settings) to 9 s (192 k-points, spin-polarised, light settings) on 4 vCPUs, summing to 25 s.", "r²SCAN relaxation (7 atoms, 256 k-points, 5 steps): 19 s on 4 vCPUs (Intel Xeon).", "r²SCAN single point with band energies (7 atoms, 294 k-points, bands at 138 k-points): 13 s on 4 vCPUs (Intel Xeon).", "r²SCAN single point with density of states (7 atoms, 128 k-points, 1,024-point k-mesh for the density of states): 16 s on 4 vCPUs (Intel Xeon).", "r²SCAN+SOC single point with density of states (7 atoms, 128 k-points, 1,024-point k-mesh for the density of states): 18 s on 16 vCPUs (Intel Xeon).", "Together these used 11 vCPU-minutes."]}}